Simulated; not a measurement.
{"formula": "SrNi2Ir", "space_group": "R-3m", "property": "relaxed structure and formation energy", "method": {"name": "r²SCAN", "program": "dft", "known_error": "On magnetic metals in our tests, it missed measured formation enthalpies by 0.08 eV per atom and volumes by 2% on average. Its competing phases and elements may have used one too. Put on one zero, their energies agreed within 0.13 meV per atom in nine of ten, but about one magnetic run in fifty ended in another state."}, "notes": ["A learned potential took the relaxation's first steps, and DFT finished it. No distortion of lower symmetry was looked for, except any that an order of spins or orbitals brings, so the crystal may be unstable against one.", "The values with spin–orbit coupling rest on a further run, with no atom moved and the spins started along c. All the others leave it out.", "The hull is built from a list of measured and predicted phases of these elements, in the same method. Most of those were relaxed by a learned potential and then loosely by DFT, which in a few left the potential's cell as it was.", "In our tests the cohesive energies of 22 transition metals missed by 0.4 eV per atom on average, and a compound carries its elements' errors in proportion.", "The states at the Fermi level are averaged over about 0.1 eV.", "The formation energy is relative to fcc Sr (ferromagnetic in r²SCAN, unlike the real metal; the moments lower that metal by about 8 meV per Sr atom), ferromagnetic fcc Ni and fcc Ir.", "Our list of phases has no other structure of this formula, so none was compared.", "The magnetic orders were compared without spin–orbit coupling, which is strong on Ir, and can change which is lowest."], "caution": "Some of these results are doubtful; see the notes after them.", "values": {"formation_energy_eV_per_atom": -0.157, "energy_above_hull_meV_per_atom": 23, "cohesive_energy_eV_per_atom": 4.71, "band_gap_eV": 0.0, "states_at_fermi_level_per_eV_per_atom": 1.25, "unenhanced_sommerfeld_coefficient_mJ_per_K2_per_mol_of_atoms": 2.96, "density_g_per_cm3": 8.51, "volume_Å3_per_atom": 19.37, "magnetic_order": "ferromagnetic", "kind_of_order_is_decided_in_this_method": false, "net_moment_μB_per_formula_unit": 0.93, "formation_energy_with_spin_orbit_eV_per_atom": -0.16, "band_gap_with_spin_orbit_eV": 0.0, "states_at_fermi_level_with_spin_orbit_per_eV_per_atom": 1.06, "dimensions_of_bonding": 3, "is_polar": false, "nearest_neighbours_Å": {"Ni–Ir": 2.42, "Sr–Ni": 2.85}, "neighbours": {"Sr": "8 Ni (2 at 2.85 and 6 at 3.33 Å, the nearest two 180° apart) and 6 Ir at 3.53 Å", "Ni": "3 Ir at 2.42 Å, 3 Ni at 2.46 Å and 4 Sr (1 at 2.85 and 3 at 3.33 Å)", "Ir": "6 Ni at 2.42 Å and 6 Sr at 3.53 Å [distorted icosahedron]"}, "lowest_mixture_of_other_formulas": [{"formula": "SrIr", "space_group": "P6_3/mmc", "share_of_atoms": 0.5, "formation_energy_eV_per_atom": -0.361, "structure_is_by_analogy": true}, {"formula": "Ni", "share_of_atoms": 0.5}], "energy_above_that_mixture_meV_per_atom": 23}, "structure": {"cell": {"a": 4.166, "c": 15.464}, "sites": [["Sr", "3a", 0, 0, 0], ["Ni", "6c", 0, 0, 0.184], ["Ir", "3b", 0, 0, 0.5]], "relaxed_in": "r²SCAN", "before_relaxation": {"source": "a calculated one from the Alexandria database", "space_group": "R-3m", "cell": {"a": 4.208, "c": 15.492}, "sites": [["Sr", "3a", 0, 0, 0], ["Ni", "6c", 0, 0, 0.1853], ["Ir", "3b", 0, 0, 0.5]]}}, "notes_on_the_results": {"notes": ["The relaxed crystal is itself among the listed phases, one from Alexandria.", "The magnetic order is undecided, since the lowest states are too close to rank with confidence. DFT often gives a metal weak moments that the real one lacks, so this one's may not be real.", "Spin–orbit coupling's change in the states at the Fermi level is so large that it may come from a sharp peak in the density of states, and is then unreliable."]}, "run_times": {"relaxation_and_ground_state": ["The learned potential PET-OMat, first guess at the structure, which DFT may not use (4 atoms): 13 s on 4 vCPUs (AMD EPYC).", "r²SCAN single point, 6 runs: from 6 s (4 atoms, 675 k-points, light settings) to 17 s (8 atoms, 392 k-points, spin-polarised, light settings) on 4 vCPUs (AMD EPYC), summing to 64 s.", "r²SCAN single point, 6 runs (spin-polarised): from 7 s (8 atoms, 350 k-points, light settings) to 21 s (8 atoms, 1,728 k-points) on 16 vCPUs (AMD EPYC), summing to 70 s.", "r²SCAN relaxation, 3 runs (4 atoms, spin-polarised, 5 steps): from 10 s (675 k-points) to 24 s (3,456 k-points) on 16 vCPUs (AMD EPYC), summing to 58 s.", "r²SCAN single point, 3 runs (spin-polarised, light settings): from 17 s to 37 s (both of those: 4 atoms, 675 k-points) on 4 vCPUs (AMD EPYC), summing to 75 s.", "r²SCAN single point with band energies (4 atoms, 3,456 k-points, bands at 264 k-points, spin-polarised): 17 s on 16 vCPUs (AMD EPYC).", "r²SCAN single point with density of states (4 atoms, 1,960 k-points, spin-polarised): 11 s on 16 vCPUs (AMD EPYC).", "r²SCAN+SOC single point with density of states (4 atoms, 1,960 k-points): 81 s on 16 vCPUs (AMD EPYC).", "Together these used 73 vCPU-minutes."]}}